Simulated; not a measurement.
{"formula": "MgNiCoO4", "space_group": "Imma", "property": "orbital make-up of the electronic states", "method": {"name": "r²SCAN+U (U = 2.4 eV on Ni and 2.3 eV on Co), with Löwdin's projections of the states", "program": "our DFT code", "known_error": "In our tests on eleven compounds of Cr to Ni, VASP's U, which acts on other orbitals than our DFT code's, gave the d states 1 to 9 points more of the valence edge, in one made the lowest empty state another band's, and moved the d states' centre up by up to 0.4 eV and the anion's p down by up to 0.6 in the five where those were compared, while another choice of orbitals often changes a share by 10 to 60% of itself."}, "notes": ["Our DFT code projects the states on free atoms' orbitals, made orthogonal by Löwdin's method, and our own script averages over energy, so counts and shares are approximate.", "A shell's centre is the mean energy of the middle 80% of its filled states, over all its element's atoms, and its marks are the means around their 10% and 90% points. Its count includes its share of the bonds, so a formally empty shell has one too.", "What a shell has below the lowest energy that is counted, as in the 2s bands of N, O and F, is left out, so its count can be short.", "Energies are from the Fermi level, and states are counted down to −12 eV. A shell may have gaps between its marks, so its centre is a mean and needn't be a level. Weight in a distant band can pull a mark far out, and the centre too.", "The U lowers the filled states of the shell that it acts on and raises the empty ones, so these figures depend on its size.", "Densities of states are of both spins, and are converged to about 5%, except beside narrow peaks and in dips. Those at the Fermi level are averaged over about 0.1 eV, so beside a steep edge they take in its tail.", "The rest of the states lies in shells that aren't named, such as most elements' outer s, or in no orbital, as between the atoms. Most metals' empty p shells aren't projected on, so their neighbours' counts and shares take in part of that weight.", "The remaining notes are on the crystal's structure and ground state.", "r²SCAN+U can choose the wrong magnetic order, or give one to a crystal that really has none."], "caution": "The crystal's structure or ground state is in some doubt; see the notes after the results.", "structure": {"cell": {"a": 5.706, "b": 5.692, "c": 8.359}, "sites": [["Mg", "4e", 0, 0.25, 0.6187], ["Ni", "4a", 0, 0, 0], ["Co", "4c", 0.25, 0.25, 0.25], ["O", "8h", 0, 0.0264, 0.2476], ["O", "8i", 0.2221, 0.25, 0.022]], "relaxed_in": "r²SCAN+U (U = 2.4 eV on Ni and 2.3 eV on Co)", "starting_structure": "a calculated one from the Alexandria database"}, "values": {"filled_shells": {"Ni 3d": {"electrons_per_atom": 8.1, "centre_eV": -3.79, "lower_mark_eV": -6.2, "upper_mark_eV": -1.9}, "Co 3d": {"electrons_per_atom": 7.1, "centre_eV": -2.47, "lower_mark_eV": -5.4, "upper_mark_eV": -0.9}, "O 2p": {"electrons_per_atom": 5.1, "centre_eV": -3.82, "lower_mark_eV": -6.3, "upper_mark_eV": -1.4}}, "states_at_the_fermi_level_per_eV_per_atom": 0.07, "mean_states_per_eV_per_atom_in_ranges_from_the_fermi_level": {"−1.5 to 0 eV": 0.53, "−0.3 to 0 eV": 0.11, "0 to 0.3 eV": 0.18, "0 to 1.5 eV": 0.095}, "shares_at_the_fermi_level_percent": {"O 2p": 58, "Ni 3d": 32, "Co 3d": 6, "the rest": 4}, "states_at_the_fermi_level_per_eV_per_atom_of_its_element": {"Ni 3d": 0.16, "Co 3d": 0.029, "O 2p": 0.071}}, "ground_state": {"method": "r²SCAN+U", "program": "our DFT code", "energy_above_hull_meV_per_atom": 28, "magnetic_order": "ferromagnetic"}, "notes_on_the_results": {"notes": ["Within 1.5 eV of the Fermi level the density of states, per eV and atom and averaged over about 0.1 eV, is highest (0.98) at −1.05 eV. Within 1.5 eV of the Fermi level it is lowest (0.000) at +1.45 eV.", "The remaining notes are on the crystal's structure and ground state.", "The electrons with a U may settle in several states, and this is the lowest that a search found in this cell.", "The crystal comes out as a metal with its U, which suits insulators: a U favours moments, and an order of charges or orbitals that would open a gap can be missed."]}, "run_times": {"this_property": ["Our DFT code, r²SCAN+U single point with density of states (14 atoms, 9×9×9 k-mesh, 16×16×16 k-mesh for the density of states, spin-polarised): 2.0 min on 16 vCPUs (AMD EPYC)."]}}